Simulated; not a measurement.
{"formula": "Ti4Ga3", "space_group": "P6_3/m", "property": "relaxed structure and formation energy", "method": {"name": "r²SCAN", "program": "dft", "known_error": "On alloys and other crystals with few anions or none in our tests, it missed measured formation enthalpies by 0.05 eV per atom and volumes by 1.5% on average. Its competing phases and elements may have used any of our builds. Put on one zero, their energies agreed within 0.13 meV per atom in nine of ten, but about one magnetic run in fifty ended in another state."}, "notes": ["A learned potential took the relaxation's first steps, and DFT finished it. No distortion of lower symmetry was looked for, except any that an order of spins or orbitals brings, so the crystal may be unstable against one.", "The hull is built from a list of measured and predicted phases of these elements, in the same method. Most of those were relaxed by a learned potential and then loosely by DFT, which in a few left the potential's cell as it was.", "In our tests the cohesive energies of 22 transition metals missed by 0.4 eV per atom on average, and a compound carries its elements' errors in proportion.", "The states at the Fermi level are averaged over about 0.1 eV.", "A label such as Ti1 counts that element's sites, in the structure's order.", "The formation energy is relative to ω-Ti (lower in r²SCAN than its usual form) and α-Ga.", "Our list of phases has no other structure of this formula, so none was compared."], "structure": {"cell": {"a": 7.62, "c": 4.449}, "sites": [["Ti", "2c", "1/3", "2/3", 0.25], ["Ti", "6h", 0.0117, 0.2317, 0.25], ["Ga", "6h", 0.4585, 0.3818, 0.25]], "relaxed_in": "r²SCAN", "before_relaxation": {"source": "a calculated one from the Open Quantum Materials Database", "space_group": "P6_3/m", "cell": {"a": 7.634, "c": 4.469}, "sites": [["Ti", "2c", "1/3", "2/3", 0.25], ["Ti", "6h", 0.0139, 0.2307, 0.25], ["Ga", "6h", 0.46, 0.3807, 0.25]]}}, "values": {"formation_energy_eV_per_atom": -0.386, "energy_above_hull_meV_per_atom": 130, "cohesive_energy_eV_per_atom": 4.28, "band_gap_eV": 0.0, "states_at_fermi_level_per_eV_per_atom": 0.58, "unenhanced_sommerfeld_coefficient_mJ_per_K2_per_mol_of_atoms": 1.36, "density_g_per_cm3": 5.95, "volume_Å3_per_atom": 15.98, "magnetic_order": "none", "dimensions_of_bonding": 3, "is_polar": false, "nearest_neighbours_Å": {"Ti–Ga": 2.62}, "neighbours": {"Ti1": "9 Ga (3 at 2.77 and 6 at 2.86 Å) and 3 Ti at 2.98 Å [anticuboctahedron]", "Ti2": "5 Ga at 2.62 to 3.00 Å and 7 Ti (4 at 2.81 and 3 at 2.98 Å) [anticuboctahedron]", "Ga": "8 Ti at 2.62 to 3.00 Å and 4 Ga (2 at 2.73 and 2 at 3.12 Å) [anticuboctahedron]"}, "lowest_mixture_of_other_formulas": [{"formula": "Ti5Ga3", "space_group": "I4/mcm", "share_of_atoms": 0.571, "formation_energy_eV_per_atom": -0.507, "structure_is_from": "the Materials Project"}, {"formula": "TiGa", "space_group": "P4/mmm", "share_of_atoms": 0.429, "formation_energy_eV_per_atom": -0.527, "structure_is_from": "the Materials Project"}], "energy_above_that_mixture_meV_per_atom": 130}, "notes_on_the_results": {"notes": ["No lower state came from starting with parallel or opposed spins."]}, "run_times": {"relaxation_and_ground_state": ["The learned potential PET-MAD, first guess at the structure, which DFT may not use (14 atoms): 10 s on 4 vCPUs (AMD EPYC).", "r²SCAN single point, 8 runs (14 atoms): from 18 s (200 k-points, light settings) to 43 s (200 k-points, spin-polarised, light settings) on 4 vCPUs (Intel Xeon), summing to 4.0 min.", "r²SCAN single point, 3 runs: from 5 s (14 atoms, 539 k-points) to 41 s (14 atoms, 200 k-points, spin-polarised, light settings) on 16 vCPUs, summing to 63 s.", "r²SCAN relaxation (14 atoms, 225 k-points, 6 steps): 21 s on 16 vCPUs (Intel Xeon).", "r²SCAN single point with band energies (14 atoms, 225 k-points, bands at 138 k-points): 15 s on 16 vCPUs (Intel Xeon).", "Together these used 43 vCPU-minutes."]}}